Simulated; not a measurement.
{"formula": "Ca2Al2O5", "space_group": "Ima2", "property": "point defect", "of": {"defect": "Al on Ca's site"}, "method": {"name": "DD-RSH-CAM supercell at one k-point, with the atoms relaxed from where r²SCAN left them after a search in PBEsol, and corrected for its size, with r²SCAN's changes of energy in a larger supercell of 216 atoms", "program": "VASP 6.6.1, with our DFT code for the band gap and the permittivities, and pydefect 0.10.1 for the correction", "known_error": "This sort of defect wasn't checked systematically, but donors' levels deeper than 0.1 eV were 0.4 eV from measured ones on average, and anion vacancies' 0.2 eV; those tests had no larger supercell and no relaxation in the hybrid."}, "notes": ["Charges from +1 to −1 were calculated, in a supercell of 90 atoms whose images lie 11.0 Å apart. There, at one mean-value k-point, away from Γ, VASP relaxed 23 defect structures with PBEsol, and then, with r²SCAN, the best at each charge that the defect held. A relaxation stops, often at its first step in the second functional, once it is predicted to gain under 4 meV more in the first or 8 meV in the second, and that gain is counted. One that runs out of steps may have up to 50 meV left. The size correction (after Kumagai and Oba) uses a static permittivity of 9.8 to 14.3 by axis.", "Only the nearest neighbours are listed, so longer bonds may be left out.", "In our tests on nine oxides of Zn, Cd or main-group metals, DD-RSH-CAM's gap was always wider than the measured one, by 0.7 eV on average. So this gap may be too wide, and levels may lie nearer one edge or both than is given.", "The remaining notes are on the crystal's structure and ground state.", "The measured crystal that matches it was made under high pressure, and may be only metastable at normal pressure.", "The gap in r²SCAN is typically 20 to 30% too narrow, by our tests."], "caution": "Some of these results are doubtful; see the notes after them.", "structure": {"cell": {"a": 14.374, "b": 5.404, "c": 5.228}, "sites": [["Ca", "8c", 0.1074, 0.0245, 0], ["Al", "4a", 0, 0, 0.4936], ["Al", "4b", 0.25, 0.5744, 0.0427], ["O", "4b", 0.25, 0.6365, 0.3791], ["O", "8c", 0.0104, 0.7477, 0.2447], ["O", "8c", 0.1412, 0.0562, 0.4792]], "relaxed_in": "r²SCAN", "starting_structure": "a measured one from the Crystallography Open Database"}, "values": {"host_band_gap_eV": 7.14, "stable_charges": [1, -1], "transition_levels": [{"charges": "+1/-1", "above_valence_band_eV": 5.94, "below_conduction_band_eV": 1.2}]}, "ground_state": {"method": "r²SCAN", "program": "our DFT code", "energy_above_hull_meV_per_atom": 0, "magnetic_order": "none"}, "notes_on_the_results": {"notes": ["VASP then relaxed the perfect cell and four of the defect's structures in DD-RSH-CAM, on the same lattice. The perfect cell's atoms moved by up to 0.01 Å, which gained 0.05 eV, and the defect's structures were given the same moves beforehand. The valence-band top is the perfect cell's highest level, moved by r²SCAN's step from its k-point to the true top. The gap of 7.14 eV is DD-RSH-CAM's by our DFT code on r²SCAN's structure, plus the 0.07 eV by which relaxing widened it at the cell's k-point. DD-RSH-CAM's share of exact exchange falls from 100% at short range to 31% at long range, which is the inverse of the crystal's electronic permittivity, and is half way between at 0.3 Å.", "With r²SCAN, VASP also relaxed the states that are stable or nearly so in a larger supercell, of 216 atoms whose images lie 14.4 Å apart, and corrected them likewise. That changed their energies by −0.05 eV at +1, +0.06 eV at 0 and +0.10 eV at −1. DD-RSH-CAM wasn't run in that cell, and its energies at those charges are given the same changes. A still larger cell might move a level by up to as much again, either way.", "As the Fermi level rises through the gap, the defect's charge goes from +1 to −1. (+1/−1) lies 5.94 eV above the valence-band top and 1.20 eV below the conduction-band bottom. It takes more than one electron at once (negative U), and there the charge 0 lies 0.18 eV higher.", "Counting from the valence-band top, the study from r²SCAN's energies, in HSE06's gap of 5.3 eV, has (+1/0) at 4.51 eV; (0/−1) unsettled at 5.02 eV. That puts (+1/0) 0.79 eV below HSE06's conduction-band bottom. That study's energy at a charge of 0 isn't plain r²SCAN's, whose self-interaction tends to spread a carrier. The trapped electron's energy is taken from its orbital, as calculated in the same structure without that carrier. Not all of that study's levels are settled.", "At a charge of +1, it has 5 O at 1.80 to 2.05 Å, where Ca had 8 O at 2.32 to 2.77 Å (of which 3 O are now 2.84 to 3.47 Å away), and lies 0.7 Å off the site. At a charge of −1, it has 3 O at 1.90 to 1.94 Å, where Ca had 8 O at 2.32 to 2.77 Å (of which 5 O are now 2.77 to 3.58 Å away), and lies 0.9 Å off the site, and one O atom has moved 0.7 Å away from the defect's site.", "The defect's own relaxation in DD-RSH-CAM gained 0.06 eV at +1, 0.08 eV at 0 and 0.08 eV at −1. With self-interaction taken out, the study in r²SCAN traps an electron 0.79 eV from the conduction-band bottom, at a charge of 0. Methods can differ by half an eV or more on such a carrier, even on one structure.", "The following capture's numbers are only for information, and aren't settled, since one of its two states isn't counted as stable. At a charge of −1 the defect can capture a hole from the valence-band top, which frees 5.76 eV. The atoms then move, by 4.2 amu^½ Å in mass-weighted distance, and give 1.78 eV to phonons, so the emission peaks at 3.98 eV. Of that relaxation, 0.44 eV is the correction for the cell's size, mostly for the ions' polarisation beyond it. The motion and its forces are only those within the cell. By the forces that set off that motion, the phonons' mean energy is 59 meV, and so the Huang–Rhys factor is 30. That makes the band 0.76 eV wide at half its height in the cold, and 0.84 eV at 300 K. The two states' parabolas cross 2.2 eV up, which is the classical barrier to capture without light. Any error in DD-RSH-CAM's gap passes into these energies. This capture is at the level (0/−1), 5.76 eV above the valence-band top and 1.38 eV below the conduction-band bottom. That isn't among the levels above, since the state at a charge of 0 misses being stable by 0.18 eV where it comes nearest. In that state, with one unpaired electron and 52% of the atoms' spin on one Al, it has 4 O at 1.81 to 2.57 Å, where Ca had 8 O at 2.32 to 2.77 Å (of which 4 O are now 2.75 to 3.51 Å away), and lies 0.8 Å off the site."]}, "run_times": {"this_property": ["Our DFT code, r²SCAN DFPT permittivity and Born charges with their ground state (18 atoms, 72 k-points, further k-points of its own for the field's response): 16 s on 16 vCPUs (AMD EPYC).", "Our DFT code, RPA@r²SCAN dielectric matrix at one q-point with its ground state (18 atoms, 4 k-points, 847 empty bands, 150 eV screening cutoff): 21 s on 16 vCPUs (AMD EPYC).", "Our DFT code, DD-RSH-CAM single point (18 atoms, 32 k-points): 46 s on 16 vCPUs (AMD EPYC).", "Our DFT code, DD-RSH-CAM's screened stand-in single point with band energies (18 atoms, 32 k-points, bands at 2 k-points): 90 s on 16 vCPUs (AMD EPYC).", "Our DFT code, r²SCAN single point (18 atoms, 72 k-points): 12 s on 4 vCPUs (AMD EPYC).", "Our DFT code, HSE06 single point with band energies (18 atoms, 32 k-points, bands at 2 k-points): 44 s on 16 vCPUs (AMD EPYC).", "Our DFT code, r²SCAN single point with band energies (18 atoms, 128 k-points, bands at 4 k-points): 16 s on 4 vCPUs (AMD EPYC).", "Our DFT code, r²SCAN DFPT Γ-point phonons, permittivity and Born charges with their ground state (18 atoms, 72 k-points, further k-points of its own for the field's response): 36 s on 16 vCPUs (AMD EPYC).", "pydefect, finite-size charge corrections, 31 runs: 2 to 4 s each on 4 vCPUs (AMD EPYC), summing to 78 s.", "Its runs, timed or not, include those on the perfect crystal, and the semilocal search for the defect's structures."]}}